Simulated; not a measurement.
{"guest": "Br", "face": "MnP-type RhSi(011)", "about": "Br in place of Rh, from the face inwards. That bears on whether it gathers at the face of a growing film of RhSi, or is buried in it. The face was cut from the crystal with a = 5.57, b = 3.11, c = 6.39 Å, with Si outermost.", "method": "Plane-wave PAW DFT in VASP 6.6.1, with its usual datasets at 450 eV. rev-vdW-DF2 made the structures, from the proposals of the learned potential PET-MAD. RPBE, BEEF-vdW and r²SCAN+rVV10 are single points on those, with all lengths scaled to each one's own lattice. The face is an ideal one, in a small cell with no other defect, and energies are electronic unless they say otherwise. The slab is Rh32Si32, 9.8 Å thick with its lowest 20 atoms held, in a cell of 0.79 nm² by 23.6 Å. Its k-mesh is 3×3 for structures and 4×4 shifted for energies, which are extrapolated from a Gaussian smearing of 0.2 eV, and have a dipole correction. The slab's runs have no spin, and each state was tested for a magnet from one start in rev-vdW-DF2. Against rev-vdW-DF2's, lengths are +0.8% in RPBE, +0.5% in BEEF-vdW, -0.5% in r²SCAN+rVV10. The guest is counted from HBr less ½ H2, in the gas, and the atom that it replaces from solid Rh, which needn't be in equilibrium with this compound.", "search": "One Rh atom was replaced in each of 3 of its planes. At each site, PET-MAD relaxed 32 starts up to 1.5 Å off the site, and DFT the lowest one or two that stayed within 2.4 Å of it and left the other atoms on theirs. Any structure in which whole planes of the film had slid was set aside, even if lower, since these values are for the unfaulted film. The guest may be lower between the atoms, on top of the face, or where a neighbour has filled the site, none of which is sought here, and nor is any barrier.", "known_errors": ["Our check against measurements, mostly quoted ones, had only lone atoms in pure metals, with no halogen and only two on a lattice site. It added the interstitials' zero-point energies. For the deepest H's energy against the enthalpy of solution in the bulk, in 14 cases (H), rev-vdW-DF2 was off by a mean 0.11 eV (24% of their mean size), and by 21% in the changes between them, which met our mark. The first figure is 42% in RPBE, 52% in BEEF-vdW and 23% in r²SCAN+rVV10. For the face's state against the deepest, beside the enthalpy of segregation, in 15 cases (C, S, Si and H), rev-vdW-DF2 was off by a mean 0.29 eV (23% of their mean size), and by 56% in the changes between them, which missed our mark. The first figure is 25% in RPBE, 25% in BEEF-vdW and 30% in r²SCAN+rVV10. Those on a lattice site were off by 0.70 eV (50%) and 0.75 eV (79%), against measurements that we had marked beforehand as weak.", "In random samples, the differences between a case's states and tops moved by a mean 0.01 eV (1% of their mean size) and at most 0.10 eV, in 174 cases, with two more k-points each way in rev-vdW-DF2. Lone atoms' formation energies then moved by a mean 0.01 eV (1% of their mean size) and at most 0.14 eV, in 171 cases. The Bader charges' grid wasn't tested.", "Our DFT code, a second code with its own datasets, differed on the energies between states and tops by a mean 0.02 eV (1% of their mean size) and at most 0.14 eV, in 122 cases, and in r²SCAN+rVV10 by a mean 0.02 eV (1% of their mean size) and at most 0.15 eV, in 122 cases. It didn't repeat the formation energies.", "On lattice sites, a larger slab moved those differences in rev-vdW-DF2 by a mean 0.11 eV (13% of their mean size) and at most 0.53 eV, in 18 cases, and the formation energies by a mean 0.09 eV (5% of their mean size) and at most 0.59 eV, in 20 cases.", "Between the atoms, a larger slab moved those differences in rev-vdW-DF2 by a mean 0.08 eV (4% of their mean size) and at most 0.37 eV, in 9 cases, and the formation energies by a mean 0.05 eV (4% of their mean size) and at most 0.20 eV, in 9 cases.", "With three times the starts, on the same potential, 1 of 119 states and 1 of 15 tops were new or over 0.05 eV lower."], "sites": [{"site_under_the_outermost_atoms_Å": 0.5, "the_guest_lies": "beside or over the vacancy, rather than in it", "formation_energy_eV": {"rev-vdW-DF2": 0.74, "RPBE": 1.42, "BEEF-vdW": 1.1, "r²SCAN+rVV10": 1.02, "range": "0.68 eV, 64% of their mean size", "signs": "agree"}, "energy_over_that_at_3.3_Å_eV": {"rev-vdW-DF2": -3.85, "RPBE": -3.82, "BEEF-vdW": -3.9, "r²SCAN+rVV10": -4.21, "range": "0.39 eV, 10% of their mean size", "signs": "agree"}, "in_rev-vdW-DF2": {"move_off_the_site_Å": 2.2, "height_over_the_clean_face's_outermost_atoms_Å": 1.34, "nearest_neighbours_Å": {"Si": [2.59], "Rh": [2.69]}, "bader_charge_e": -0.45, "largest_move_of_a_film_atom_Å": 0.35, "it_and_its_neighbours_Å": "Br 0.00 0.00 1.34; Si -0.12 -2.24 0.04; Rh 1.04 1.48 -0.66"}}, {"site_under_the_outermost_atoms_Å": 0.8, "outcome": "No minimum was found with the guest on that site. DFT's starts ended 2 with the guest over 2.4 Å from the site."}, {"site_under_the_outermost_atoms_Å": 3.3, "the_guest_lies": "in the site", "formation_energy_eV": {"rev-vdW-DF2": 4.59, "RPBE": 5.25, "BEEF-vdW": 5.01, "r²SCAN+rVV10": 5.23, "range": "0.66 eV, 13% of their mean size", "signs": "agree"}, "in_rev-vdW-DF2": {"move_off_the_site_Å": 0.59, "height_over_the_clean_face's_outermost_atoms_Å": -3.32, "nearest_neighbours_Å": {"Si": [2.43, 2.5, 2.67, 2.74], "Rh": [2.53]}, "bader_charge_e": -0.54, "largest_move_of_a_film_atom_Å": 0.64, "it_and_its_neighbours_Å": "Br 0.00 0.00 -3.32; Si 0.66 0.46 -5.61; Si 2.11 -0.66 -2.15; Rh 1.72 1.85 -3.26; Si 0.65 -2.40 -4.29; Si -0.48 2.45 -2.19"}}], "doubts": ["Some of these results are doubtful; see the notes after them."], "notes_on_the_results": {"doubts": ["The state at 0.5 Å isn't the lowest that was found. A structure with the guest over 2.4 Å from the site lies 0.26 eV lower, in rev-vdW-DF2 on the structures' mesh, and such structures weren't sought for themselves.", "The state at 3.3 Å has a whole plane of the film shifted sideways by 0.3 Å, so its energy may depend on the slab's size.", "The state at 3.3 Å isn't the lowest that was found. A structure with one of the film's atoms moved by over 1.5 Å lies 0.32 eV lower, in rev-vdW-DF2 on the structures' mesh, and such structures weren't sought for themselves."]}, "run_times": ["rev-vdW-DF2 single points on a crystal at several volumes in VASP, 2 runs (1 to 8 atoms): 361 to 872 s each on 16 vCPUs (AMD EPYC).", "RPBE single points on a crystal at several volumes in VASP, 2 runs (1 to 8 atoms): 28 to 295 s each on 16 vCPUs (AMD EPYC, Intel Xeon).", "BEEF-vdW single points on a crystal at several volumes in VASP, 2 runs (1 to 8 atoms): 242 to 846 s each on 16 vCPUs (AMD EPYC, Intel Xeon).", "r²SCAN+rVV10 single points on a crystal at several volumes in VASP, 2 runs (1 to 8 atoms): 82 to 819 s each on 16 vCPUs (AMD EPYC).", "a search with the learned potential PET-MAD, 4 runs (64 atoms): 43 to 125 s each on 16 vCPUs (AMD EPYC).", "rev-vdW-DF2 relaxation of a slab in VASP, with the learned potential PET-MAD choosing the steps, 9 runs (64 atoms): 966 to 4,565 s each on 16 vCPUs (AMD EPYC, Intel Xeon).", "rev-vdW-DF2 single point on a slab in VASP, with Bader's charges by critic2, 3 runs (64 atoms): 755 to 1,028 s each on 16 vCPUs (AMD EPYC, Intel Xeon).", "RPBE, BEEF-vdW and r²SCAN+rVV10 single points on a slab in VASP, 3 runs (64 atoms): 2,163 to 3,327 s each on 16 vCPUs (AMD EPYC).", "rev-vdW-DF2 test for spin in VASP, 3 runs (64 atoms): 1,433 to 1,892 s each on 16 vCPUs (AMD EPYC, Intel Xeon).", "rev-vdW-DF2 relaxation of a molecule, and its single points in four functionals, in VASP, 2 runs (2 atoms): 132 to 145 s each on 16 vCPUs (AMD EPYC)."]}